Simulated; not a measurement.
{"formula": "TlRuH2F8", "space_group": "C2/m", "property": "refractive index and optical absorption", "method": {"name": "r²SCAN+rVV10 by independent particles, moved to HSE06's gap, without excitons, local fields, phonons or spin–orbit coupling", "program": "dft", "known_error": "We have no test on magnets, and in our tests on 54 other crystals with direct gaps over 1.2 eV, it missed the refractive index measured below the gap by 3% on average."}, "notes": ["In a magnet one shift for all transitions is crude, and those within an ion's own shell, which colour many such crystals, are missing. With Tl, spin–orbit coupling could lower the edge by anything from almost nothing to about 1.2 eV, and no value from this spectrum is corrected for that. If p, d or f levels of Tl form a band edge, spin–orbit coupling mixes them, which can brighten a weak or forbidden transition, though not one that parity forbids, and can shrink the spread between polarisations.", "Spin–orbit coupling, which is left out, may change the gap and this spectrum.", "The onsets share the error of HSE06's gap. In our one test on a magnet of a 4d or 5d metal HSE06's gap was about 2 eV wider than the measured one, and in 44 magnetic insulators of 3d metals it missed by 0.7 eV on average.", "The remaining notes are on the crystal's structure and ground state.", "Without a U, the gap in r²SCAN+rVV10 of a compound with moments on an open d shell can be several times too narrow.", "The magnetic orders were compared without spin–orbit coupling, which is strong on Ru, and can change which is lowest.", "r²SCAN+rVV10 can choose the wrong magnetic order, or give one to a crystal that really has none."], "caution": "The crystal's structure or ground state is in some doubt; see the notes after the results.", "structure": {"cell": {"a": 8.357, "b": 5.37, "c": 7.677, "beta": 102.4}, "sites": [["Tl", "2a", 0, 0, 0], ["Ru", "2c", 0, 0, 0.5], ["H", "4i", 0.3152, 0, 0.7623], ["F", "4i", 0.2293, 0, 0.5431], ["F", "4i", 0.3257, 0, 0.8879], ["F", "8j", 0.0115, 0.2406, 0.6775]], "relaxed_in": "r²SCAN+rVV10", "starting_structure": "a calculated one from the Alexandria database"}, "values": {"refractive_index_at_long_wavelengths": 1.73, "electronic_permittivity": 2.98, "refractive_index_at_589_nm": 1.81, "refractive_index_at_589_nm_by_polarisation": {"at 18° from a": 1.71, "at 15° from b": 1.72, "along c": 2.0}, "birefringence_at_long_wavelengths": 0.171, "birefringence_at_589_nm": 0.295, "abbe_number": null, "onset_of_direct_absorption_at_1_per_μm_eV": 2.8, "onset_above_band_gap_eV": 0.11, "onset_of_direct_absorption_at_10_per_μm_eV": 2.84, "direct_absorption_at_589_nm_per_μm": 0, "efficiency_of_an_ideal_solar_cell_0.5_μm_thick_by_direct_absorption_percent": 6.9}, "ground_state": {"method": "r²SCAN+rVV10", "program": "dft", "energy_above_hull_meV_per_atom": 41, "magnetic_order": "antiferromagnetic"}, "notes_on_the_results": {"notes": ["Every transition is moved up by 0.96 eV, which makes the least direct gap 2.70 eV, as in HSE06. That is also its band gap.", "The transition across r²SCAN+rVV10's least direct gap is weak: its Kane energy 2|p|²/m is 0.01 eV, as a mean over polarisations. No transition at that point up to 3.0 eV higher has a mean Kane energy of 1 eV.", "Some polarisation reaches 1 per μm at 2.78 eV, and at 3.27 eV all of them do, a spread of 0.49 eV. The first polarisation lies perpendicular to the ab plane and the last at 34° from b, 81° apart. In between, the strongest absorption falls back to 1.5 per μm, at 3.08 eV.", "Up to 10 eV, the mean ε₂, smoothed by 0.1 eV, has 7 peaks, of which the lowest in energy and the most prominent are 2.0 at 2.9 eV, 4.1 at 5.2 eV, 5.4 at 8.9 eV and 4.7 at 9.5 eV.", "The mean index rises by 0.1358 from 656 to 486 nm, for an Abbe number of 6.0, which doesn't count, since the crystal absorbs at or near those wavelengths.", "Sunlight (AM1.5G) offers 4.0 mA/cm² above the band gap of 2.70 eV, of which a film 500 nm thick on a mirror, with no reflection at its front, absorbs 3.1. With only the radiative loss of a perfect absorber with that gap, a film's efficiency would be 6.9%.", "The remaining notes are on the crystal's structure and ground state.", "The crystal's relaxation began in space group P-1 with 12 atoms in the primitive cell, and ended within 0.03 Å of the higher symmetry of space group C2/m.", "The crystal's strongest bonds, judged by their lengths, formed layers before its relaxation, and now form a three-dimensional network."]}, "run_times": {"this_property": ["HSE06 single point with band energies (24 atoms, 32 k-points, bands at 3 k-points, spin-polarised): 90 s on 16 vCPUs (Intel Xeon).", "r²SCAN+rVV10 single point with independent-particle optics (24 atoms, 128 k-points, 169 bands, k·p interpolation between the k-points, spin-polarised): 3.1 min on 16 vCPUs (Intel Xeon).", "r²SCAN+rVV10 single point with independent-particle optics (24 atoms, 128 k-points, 1 k-point for the optics, 45 empty bands, spin-polarised): 2.0 min on 16 vCPUs (Intel Xeon).", "Together these used 1.8 vCPU-hours."]}}